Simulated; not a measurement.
{"formula": "Rb2CuAlP2", "space_group": "Ibam", "property": "effective masses", "method": {"name": "r²SCAN+rVV10 without spin–orbit coupling or phonons, as the bare bands' conductivity masses, averaged over each edge's carriers at 300 K", "program": "The DFT code and BoltzTraP2 26.3.1", "known_error": "In our tests against HSE06 with spin–orbit coupling, r²SCAN's mean masses were 8% off for the electrons of 12 semiconductors and 13% off for the holes of nine, which were mostly too light."}, "notes": ["The layers lie in the ac plane.", "A carrier's mass is the harmonic mean over directions.", "The distance to the next band is the least at one k-point, among the states within 0.1 eV of the edge.", "Coordinates of k are in the reciprocal axes of the conventional cell."], "caution": "The crystal's structure or ground state is in some doubt; see the notes after the results.", "values": {"electron_mass_mₑ": 0.35, "electron_masses_by_direction_mₑ": {"along c": 0.23, "along a": 0.28, "along b": 1.6}, "electron_mass_within_layers_mₑ": 0.25, "electron_density_of_states_mass_mₑ": 0.46, "effective_density_of_conduction_states_at_300_K_per_cm3": 7.7e+18, "conduction_bottom_at": "Γ", "distance_to_the_next_conduction_band_eV": 0.34, "hole_mass_mₑ": 0.63, "hole_masses_by_direction_mₑ": {"along c": 0.4, "along a": 0.46, "along b": 19}, "hole_mass_within_layers_mₑ": 0.42, "hole_density_of_states_mass_mₑ": 1.2, "effective_density_of_valence_states_at_300_K_per_cm3": 3.2e+19, "valence_top_at": "zone-boundary point k = (0, 1, 0)", "distance_to_the_next_valence_band_eV": 0.22}, "structure": {"cell": {"a": 5.798, "b": 16.17, "c": 5.895}, "sites": [["Rb", "8j", 0.2311, 0.1757, 0], ["Cu", "4a", 0, 0, 0.25], ["Al", "4b", 0.5, 0, 0.25], ["P", "8j", 0.2379, 0.4178, 0]], "relaxed_in": "r²SCAN+rVV10", "starting_structure": "a calculated one from the Alexandria database"}, "ground_state": {"method": "r²SCAN+rVV10", "program": "dft", "energy_above_hull_meV_per_atom": 58, "magnetic_order": "none"}, "notes_on_the_results": {"notes": ["The remaining notes are on the crystal's structure and ground state.", "The crystal's relaxation moved far from the starting structure.", "At its size, the gap in r²SCAN+rVV10 is typically 20 to 40% too narrow, by our tests, and can be under half the real one."]}, "run_times": {"this_property": ["r²SCAN+rVV10 single point with band energies, 6 runs (12 atoms, 120 k-points): from 8 s (bands at 40 k-points) to 20 s (bands at 320 k-points) on 16 vCPUs, summing to 71 s.", "BoltzTraP2, band interpolation and Boltzmann transport (12 atoms, 4 bands, 639 irreducible k-points): 15 s on 4 vCPUs (AMD EPYC).", "Together these used 20 vCPU-minutes."]}}